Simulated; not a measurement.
{"formula": "Cs3RbK2H6", "space_group": "C2/m", "property": "Bader charges", "method": {"name": "r²SCAN+rVV10, with Bader's analysis of the density", "program": "our DFT code", "known_error": "In our tests on over 100 crystals, our DFT code's and VASP's mean charges of an element differed by 0.01 e in the median, and by about 0.3 e at most, in perchlorates, where our DFT code's match a calculation with all the electrons."}, "notes": ["A Bader charge is not an oxidation state: in a salt it's usually smaller, and in an alloy it also counts how the atoms share the space.", "Our own script averages the atoms' charges, and gives any maximum of the density on a bond between two like atoms of a non-metal or metalloid to those atoms.", "The remaining notes are on the crystal's structure and ground state.", "The gap in r²SCAN+rVV10 is typically 20 to 30% too narrow, by our tests."], "structure": {"cell": {"a": 18.596, "b": 4.215, "c": 8.563, "beta": 104.41}, "sites": [["Cs", "2a", 0, 0, 0], ["Cs", "4i", 0.334, 0, 0.6684], ["Rb", "2c", 0, 0, 0.5], ["K", "4i", 0.332, 0, 0.164], ["H", "4i", 0.1645, 0, 0.6015], ["H", "4i", 0.1732, 0, 0.068], ["H", "4i", 0.4922, 0, 0.2561]], "relaxed_in": "r²SCAN+rVV10", "starting_structure": "a calculated one from the Alexandria database"}, "values": {"mean_charges_e": {"Cs": 0.75, "Rb": 0.77, "K": 0.79, "H": -0.77}, "mean_basin_volumes_Å3": {"Cs": 40.7, "Rb": 31.2, "K": 24.8, "H": 20.3}}, "ground_state": {"method": "r²SCAN+rVV10", "program": "our DFT code", "energy_above_hull_meV_per_atom": 16, "magnetic_order": "none"}, "run_times": {"this_property": ["Our DFT code, r²SCAN+rVV10 single point with Bader charges (12 atoms, 135 k-points): 8 s on 16 vCPUs (Intel Xeon)."]}}